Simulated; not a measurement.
{"material": "amorphous B₆₇Si₃₃ oxynitride with 26% N", "nominal_atomic_percent": {"B": 27.09, "N": 15.49, "O": 44.08, "Si": 13.34}, "how_its_cells_were_made": "The learned potential PET-MAD-S 1.6 cooled 6 melts of about 103 atoms (starting temperature 3800 to 4400 K) at 110 to 120 K/ps, with its pressure corrected to DFT's, to 45% of their starting temperature, and then to 300 K in a few ps. VASP, in r²SCAN+rVV10 without spin, then relaxed each glass's atoms and volume at 0 K. Springs kept the hot anions from pairing. So fast a quench leaves more disorder than a real glass has, and the composition may really crystallise or unmix.", "caution": "Some of these results are doubtful; see the notes after them.", "cell": "Number 4 of 6. One cell's values scatter about the glass's.", "atoms_in_the_cell": {"B": 28, "N": 16, "O": 46, "Si": 14}, "structure": {"method": "A learned potential's quench, last relaxed in r²SCAN+rVV10 by our DFT code.", "cubic_cell_side_angstrom": 10.947, "positions_angstrom": {"B": [[5.64, 4.78, 4.27], [5.26, 6.35, 7.72], [8.39, 0.56, 5.69], [4.98, 1.11, 7.26], [8.51, 0.25, 10.38], [2.67, 1.65, 1.28], [4.32, 8.0, 1.1], [9.65, 7.42, 3.96], [4.0, 10.41, 0.64], [4.51, 3.3, 0.92], [9.41, 2.33, 0.32], [10.45, 5.62, 5.62], [10.63, 2.7, 8.26], [0.06, 2.65, 2.14], [1.37, 3.67, 5.74], [5.75, 7.72, 9.89], [3.43, 2.8, 6.72], [6.31, 3.55, 10.23], [5.86, 3.16, 6.08], [7.82, 9.08, 5.74], [9.58, 4.32, 1.31], [1.49, 6.86, 7.1], [6.31, 10.01, 10.44], [1.3, 1.78, 7.05], [2.95, 8.01, 5.34], [10.31, 6.7, 0.02], [6.05, 5.26, 0.86], [9.82, 10.05, 1.11]], "N": [[5.33, 2.67, 10.89], [3.87, 9.3, 1.53], [10.77, 0.32, 3.82], [2.76, 3.94, 6.08], [4.81, 2.52, 6.82], [9.24, 9.99, 10.69], [0.92, 2.28, 5.75], [6.5, 8.86, 5.97], [7.09, 0.26, 10.29], [6.82, 8.69, 10.21], [4.34, 5.47, 4.17], [2.42, 6.78, 5.97], [4.89, 4.61, 1.45], [5.71, 6.95, 8.74], [8.42, 10.29, 5.0], [9.09, 1.82, 5.35]], "O": [[8.88, 8.21, 6.1], [4.98, 10.39, 10.66], [9.19, 7.42, 0.2], [1.34, 1.64, 1.84], [8.94, 5.02, 2.22], [2.61, 1.89, 7.4], [4.19, 7.09, 2.09], [4.77, 9.93, 4.03], [4.87, 0.16, 6.33], [3.77, 8.77, 6.1], [0.24, 6.55, 1.09], [10.31, 8.61, 3.9], [0.44, 3.66, 8.89], [10.24, 6.3, 4.46], [4.7, 7.63, 10.81], [6.89, 2.81, 9.24], [9.15, 1.48, 10.28], [2.73, 8.26, 4.01], [9.08, 3.67, 0.24], [10.92, 2.91, 3.47], [6.59, 4.81, 10.64], [9.82, 5.92, 6.81], [9.99, 1.92, 1.49], [3.14, 0.55, 0.68], [3.32, 2.82, 1.43], [6.74, 6.27, 1.49], [7.75, 0.85, 6.93], [7.12, 3.41, 6.56], [4.82, 5.61, 6.73], [9.37, 3.01, 7.88], [0.1, 4.05, 1.46], [2.31, 5.29, 2.32], [6.85, 5.25, 3.86], [1.83, 5.0, 10.62], [0.3, 1.5, 7.97], [9.13, 8.05, 8.64], [8.43, 7.31, 3.31], [0.44, 4.63, 5.57], [8.98, 10.06, 2.19], [10.55, 6.03, 9.8], [0.47, 7.8, 7.17], [5.57, 3.53, 4.8], [0.25, 10.18, 1.34], [1.65, 5.91, 8.11], [5.14, 0.84, 8.58], [2.35, 10.67, 3.14]], "Si": [[3.5, 5.46, 5.71], [0.88, 5.15, 9.28], [6.0, 1.49, 9.76], [5.11, 9.65, 5.64], [9.55, 10.05, 3.76], [3.46, 9.49, 3.21], [8.55, 8.52, 10.09], [1.24, 5.28, 1.15], [7.72, 6.0, 2.74], [3.91, 5.59, 2.54], [10.62, 1.82, 4.66], [8.34, 2.4, 6.8], [9.77, 7.53, 7.24], [0.92, 0.1, 2.55]]}}, "density": {"method": "The volume that VASP's r²SCAN+rVV10 gave after the learned potential's quench.", "known_error": "It was 4% from the measured density (root mean square) in 45 oxide glasses and dense films.", "g_per_cm3": 2.1}, "thermal_conductivity": {"method": "Calculated by the harmonic theory of Allen and Feldman, in r²SCAN+rVV10 without spin, by our plane-wave PAW DFT code. That relaxed the cell's atoms again at its volume, to 0.003 eV/Å, and found its force constants by perturbation theory, at 500 eV and Γ. They were interpolated to 4×4×4 wavevectors, with the long-ranged forces of the Born charges. A mode's diffusivity sums its couplings to the others by the heat flux, and we gave that sum's delta function a Gaussian's standard deviation of 2 meV, which is four spacings of the lower half of the modes. The modes have Bose–Einstein statistics, and the structure is frozen at every temperature. Anharmonicity, the long free paths of sound waves, any electrons' heat and a film's interfaces are left out.", "known_error": "It usually reads low, and it failed its check on films. For about 55 bulk oxide glasses at room temperature, it gave a median 0.8 of the measured value, and 0.65 to 1.1 for eight in ten. About a quarter of those were measured as diffusivities, which we multiplied by our own heat capacities. For 19 oxide and nitride films the median was 0.8 too, but that range was 0.5 to 1.6, and it predicted the changes between one laboratory's films no better than assuming none. In–Zn and In–Ga–Zn oxides read 0.45 to 0.75, and no oxide of Hf or Zr could be checked. Other temperatures are nearly unchecked, and the cold values can be much lower still, as Si₃N₄'s was at 100 K.", "at_300_k_w_per_m_k": 0.771, "along_x_y_and_z_at_300_k_w_per_m_k": [0.867, 0.742, 0.704], "by_temperature_w_per_m_k": {"100 K": 0.343, "150 K": 0.489, "200 K": 0.604, "250 K": 0.696, "300 K": 0.771, "400 K": 0.886, "500 K": 0.966, "600 K": 1.02}}, "dielectric_response": {"method": "Perturbation theory in r²SCAN+rVV10 by our DFT code, on a shifted 2×2×2 mesh, with the ions' part from the harmonic modes at Γ. One soft mode can dominate that part in a cell.", "known_error": "These weren't themselves checked against measurements. In 356 oxide cells both constants were a median 2% above those of a method in VASP, whose static constant erred by about 25% against measured oxides. That one was 1.6 to 1.8 times too high for five of nine films with much La or Zr, and only 0.4 to 0.6 of the four highest measured constants, those of Nb₂O₅, SrTa₂O₆, LaLuO₃ and a bismuth borate.", "electronic_dielectric_constant": 2.49, "static_dielectric_constant": 4.32, "mean_born_charges_e": {"B": 2.18, "N": -1.95, "O": -1.66, "Si": 3.31}}, "notes_on_the_results": {"caution": ["In this cell, as last relaxed in r²SCAN+rVV10 by our DFT code, boron has only two neighbours within 2 Å at 1 of 28 sites. The learned potential's fast quench often leaves such atoms, which a real glass needn't have. In r²SCAN+rVV10, cells with them typically have a harmonic mode at 1,800 to 2,100 cm⁻¹, which cells without them lack."]}, "run_times": ["r²SCAN+rVV10 relaxation, perturbation theory with a field and Allen–Feldman sums in our DFT code (104 atoms): 419 s on 16 vCPUs (AMD EPYC)."]}